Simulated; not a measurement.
{"formula": "Fe5Ga2Si", "space_group": "I4/mmm", "property": "surface energy and work function", "of": {"face": "(1 0 1)", "termination": "half a plane of Fe, with half a plane of Si at 0.43 Å, half a plane of Fe at 0.86 Å and Ga at 1.32 Å beneath it as cut"}, "method": {"name": "r²SCAN on a slab", "program": "dft", "known_error": "In our r²SCAN tests on four faces of Fe and Ni, work functions were 0.25 to 1.0 eV too low, and Fe's mean surface energy matched measurement; other magnets' are untested."}, "notes": ["The slab was started in the crystal's magnetic order, and no other was tried at the face.", "The surface stress is rough: in our test on one face of a metal, it went from 0.8 to 1.9 N/m with the mesh and the thickness.", "The moments are sizes, for each element's outermost atoms, however deep those lie. Each is within a sphere whose radius is about 0.4 of its atom's shortest bond, so a change in that bond at the face changes the value by that alone.", "The cut isn't flat, but goes round some atoms.", "The cut breaks 21.6 Fe–Fe (2.56 to 2.57 Å), 21.6 Fe–Ga (2.60 to 2.67 Å), 14.4 Fe–Si (2.56 to 2.57 Å) and 7.2 Ga–Ga (2.57 Å) bonds per nm², for the two new faces together.", "The slab is bare and stoichiometric. A learned potential (PET-OMat) chose its cut and starting positions, from which r²SCAN relaxed it. A reconstruction may have been missed, and no other thickness was tried.", "The remaining notes are on the crystal's structure and ground state.", "r²SCAN puts the magnetic metals Cr, Fe and Co too low in energy beside many of their compounds, so one that has been made can seem unstable, most of all where that element is among its competing phases.", "r²SCAN can give a metal moments that are too large, or that the real one lacks, and can choose the wrong order."], "caution": "The crystal's structure or ground state is in some doubt; see the notes after the results.", "structure": {"cell": {"a": 3.634, "c": 14.821}, "sites": [["Fe", "2a", 0, 0, 0], ["Fe", "8g", 0, 0.5, 0.1213], ["Ga", "4e", 0, 0, 0.2464], ["Si", "2b", 0, 0, 0.5]], "relaxed_in": "r²SCAN", "starting_structure": "a calculated one from the Alexandria database", "slab": {"atoms": 48, "thickness_A": 10.6, "surface_cell": {"a": 3.63, "b": 15.26, "gamma": 90.0}}}, "values": {"surface_energy_J_per_m2": 1.79, "work_function_eV": 4.4, "tensile_surface_stress_averaged_over_directions_N_per_m": 1.3, "outer_atoms_move_out_from_slab_middle_A": {"Fe": -0.32}, "moment_within_spheres_of_topmost_atoms_μB": {"Fe": 2.75}, "their_moment_within_spheres_in_the_crystal_μB": {"Fe": 2.62}}, "ground_state": {"method": "r²SCAN", "program": "dft", "energy_above_hull_meV_per_atom": 46, "magnetic_order": "antiferromagnetic"}, "notes_on_the_results": {"notes": ["The remaining notes are on the crystal's structure and ground state.", "The crystal's relaxation moved far from the starting structure."]}, "run_times": {"this_property": ["The learned potential PET-OMat, first guess at the structure, which DFT may not use (16 atoms): 8 s on 4 vCPUs (AMD EPYC).", "The learned potential PET-OMat, screening and relaxations of candidate slabs, 4 runs: from 11 s (at most 101 atoms) to 2.8 min (at most 96 atoms, 10 faces) on 16 vCPUs (AMD EPYC), summing to 4.9 min.", "r²SCAN relaxation in a fixed cell, 3 runs (spin-polarised, cell with vacuum): from 18 s (16 atoms, 100 k-points, 5 steps) to 4.5 min (48 atoms, 30 k-points, 7 steps) on 16 vCPUs, summing to 8.4 min.", "r²SCAN single point (48 atoms, 60 k-points, spin-polarised, cell with vacuum): 8 s on one H100 GPU.", "r²SCAN single point (16 atoms, 1,080 k-points, spin-polarised): 3.0 min on 4 vCPUs (Intel Xeon Platinum 8488C).", "r²SCAN single point, 4 runs (spin-polarised): from 31 s (16 atoms, 1,125 k-points) to 3.8 min (48 atoms, 60 k-points, cell with vacuum) on 16 vCPUs, summing to 6.0 min.", "Together these used 5.3 vCPU-hours and 8 s of an H100.", "These runs were for 3 cuts of its faces together."]}}